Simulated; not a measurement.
{"formula": "SrBi2Nb2O9", "space_group": "Cmc2_1", "property": "point defect", "of": {"defect": "Sr vacancy"}, "method": {"name": "HSE06 supercell at one k-point, with the atoms held where r²SCAN left them after a search in PBEsol, and corrected for its size", "program": "VASP 6.6.1, with our DFT code for the band gap and the permittivities, and pydefect 0.10.1 for the correction"}, "notes": ["Charges from +4 to −2 were calculated, in a supercell of 112 atoms whose images lie 11.2 Å apart. There, at one mean-value k-point, away from Γ, VASP relaxed 48 defect structures with PBEsol, and then, with r²SCAN, the best at each charge that the defect held. A relaxation stops, often at its first step in the second functional, once it is predicted to gain under 4 meV more in the first or 8 meV in the second, and that gain is counted. One that runs out of steps may have up to 50 meV left. The size correction (after Kumagai and Oba) uses a static permittivity of 49 to 185 by axis.", "At a charge of 0 or above, the vacancy's holes can bond the anions around it in many ways. So further starting structures brought those anions together, or moved one towards the empty site. The most promising new structures, if any, were also relaxed in r²SCAN, and count where it finds them clearly lower. A still lower one isn't ruled out.", "Only the nearest neighbours are listed, so longer bonds may be left out."], "caution": "Some of these results are doubtful; see the notes after them.", "values": {"host_band_gap_eV": 3.64, "stable_charges": [3, 2, -2], "further_charges_may_be_stable": true, "transition_levels": [{"charges": "+3/+2", "above_valence_band_eV": 0.43, "below_conduction_band_eV": 3.2}, {"charges": "+2/-2", "above_valence_band_eV": 0.94, "below_conduction_band_eV": 2.7}]}, "structure": {"cell": {"a": 24.981, "b": 5.573, "c": 5.591}, "sites": [["Sr", "4a", 0, 0.25, 0], ["Bi", "8b", 0.1998, 0.2188, 0.078], ["Nb", "8b", 0.0835, 0.2504, 0.4966], ["O", "4a", 0, 0.297, 0.4636], ["O", "8b", 0.0675, 0.0188, 0.7378], ["O", "8b", 0.0847, 0.4754, 0.1987], ["O", "8b", 0.1567, 0.1833, 0.4613], ["O", "8b", 0.2501, 0.479, 0.2829]], "relaxed_in": "r²SCAN", "starting_structure": "a calculated one from the Materials Project"}, "ground_state": {"method": "r²SCAN", "program": "our DFT code", "energy_above_hull_meV_per_atom": 0, "magnetic_order": "none"}, "notes_on_the_results": {"notes": ["VASP then ran HSE06 on eight of the defect's structures and on the perfect cell, with the atoms held. Those are the states that were stable in r²SCAN or might become so, and the hybrid hasn't tested any other charge. The valence-band top is the perfect cell's highest level, moved by r²SCAN's step from its k-point to the true top, and the gap of 3.6 eV is HSE06's by our DFT code. These values leave out spin–orbit coupling, which widens the ground state's gap by 0.02 eV.", "As the Fermi level rises through the gap, the defect's charge goes from +3 to +2, then −2. (+3/+2) lies 0.43 eV above the valence-band top and 3.20 eV below the conduction-band bottom. (+2/−2) lies 0.94 eV above the valence-band top and 2.70 eV below the conduction-band bottom. It takes more than one electron at once (negative U), and there the charge +1 lies 0.18 eV higher, 0 lies 0.36 eV higher and −1 lies 0.24 eV higher.", "Counting from the valence-band top, the study from r²SCAN's energies, in the same gap, has (+3/+2) at 0.62 eV; (+2/−2) at 0.88 eV.", "At a charge of −2, its 10 nearest O (at first 2.53 to 3.05 Å away) move about 0.1 Å outwards. At a charge of +2, one O atom nearby moves 2.1 Å towards the site, and then has 2 O at 1.48 Å. At a charge of +3, with one unpaired electron and 87% of the atoms' spin on three O, one O atom nearby moves 2.2 Å towards the site, and then has 2 O at 1.34 to 1.41 Å.", "At a charge of +4, HSE06 leaves a force of 1.6 eV/Å, net of any in the perfect cell, on an atom of a localised state that misses being stable by 0.26 eV, so that state might gain up to some tenths of an eV by relaxing.", "The study in r²SCAN has these doubts, which the hybrid hasn't tested. With the Fermi level at the valence-band top, Bi on Sr's site and a distant vacancy of Bi together cost 1.3 eV less, so there this vacancy may turn into such a pair.", "In the study in r²SCAN, the last hole at a charge of +3 is bound hardly more deeply, if at all, than one that traps itself in the perfect crystal, which gains 0.55 eV with its self-interaction avoided. So it may belong or pass to the host, and that charge may not be stable. In such a compound of Bi and Nb, HSE06's gap may be too wide as well as too narrow, and the levels' depths err with it.", "The remaining notes are on the crystal's structure and ground state.", "Without spin–orbit coupling, a wide gap in r²SCAN of an oxide of Bi is typically within about 10% of the measured edge of absorption."], "on_the_method": {"known_error": "This sort of defect wasn't checked systematically, but donors' levels deeper than 0.1 eV were 0.3 eV from measured ones on average, and anion vacancies' 0.5 eV."}}, "run_times": {"this_property": ["Our DFT code, r²SCAN single point (28 atoms, 36 k-points): 16 s on 4 vCPUs (Intel Xeon 6975P-C).", "Our DFT code, HSE06 single point (28 atoms, 36 k-points): 2.2 min on 16 vCPUs (AMD EPYC).", "Our DFT code, HSE06 single point with band energies (28 atoms, 36 k-points, bands at 1 k-point): 3.3 min on 16 vCPUs (AMD EPYC).", "Our DFT code, r²SCAN single point with band energies (28 atoms, 72 k-points, bands at 4 k-points): 15 s on 16 vCPUs (AMD EPYC).", "Our DFT code, r²SCAN DFPT Γ-point phonons, permittivity and Born charges with their ground state (28 atoms, 48 k-points, further k-points of its own for the field's response): 3.0 min on 16 vCPUs (AMD EPYC).", "pydefect, finite-size charge corrections, 59 runs: 2 to 7 s each on 4 vCPUs (AMD EPYC), summing to 2.8 min.", "Its runs, timed or not, include those on the perfect crystal, and the semilocal search for the defect's structures."]}}